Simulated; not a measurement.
{"formula": "CaScNi2As2", "space_group": "P6_3/mmc", "property": "orbital make-up of the electronic states", "method": {"name": "r²SCAN, with Löwdin's projections of the states", "program": "our DFT code", "known_error": "In our tests on 61 crystals, our DFT code and VASP agreed within 0.05 eV on a centre and 1 point on a share nine times in ten, but another choice of orbitals often changes a share by 10 to 60% of itself, and typically moves a centre by 0.1 eV, or by 0.3 for an early metal's d and 0.7 for a metal's p."}, "notes": ["Our DFT code projects the states on free atoms' orbitals, made orthogonal by Löwdin's method, and our own script averages over energy, so counts and shares are approximate.", "A shell's centre is the mean energy of the middle 80% of its filled states, over all its element's atoms, and its marks are the means around their 10% and 90% points. Its count includes its share of the bonds, so a formally empty shell has one too.", "Energies are from the Fermi level, and states are counted down to −12 eV, or −17 for Sc 3d, As 4s and As 4p. A shell may have gaps between its marks, so its centre is a mean and needn't be a level. Weight in a distant band can pull a mark far out, and the centre too.", "Densities of states are of both spins, and are converged to about 5%, except beside narrow peaks and in dips. Those at the Fermi level are averaged over about 0.1 eV, so beside a steep edge they take in its tail.", "The rest of the states lies in shells that aren't named, such as most elements' outer s, or in no orbital, as between the atoms. Most metals' empty p shells aren't projected on, so their neighbours' counts and shares take in part of that weight.", "The empty d shell of Ca is projected on for the shares, and not for the counts.", "The d shells of Ca and Sc are wide enough to take in part of the neighbours' states, so their weight in the filled states and at the Fermi level can be too high."], "structure": {"cell": {"a": 4.088, "c": 14.193}, "sites": [["Ca", "2b", 0, 0, 0.25], ["Sc", "2a", 0, 0, 0], ["Ni", "4f", "1/3", "2/3", 0.0909], ["As", "4f", "1/3", "2/3", 0.6118]], "relaxed_in": "r²SCAN", "starting_structure": "a calculated one, made by putting other elements into a structure from the Materials Project or the Crystallography Open Database and relaxing it with the learned potential PET-OMat"}, "values": {"filled_shells": {"Sc 3d": {"electrons_per_atom": 2.0, "centre_eV": -2.9, "lower_mark_eV": null, "upper_mark_eV": -0.7}, "Ni 3d": {"electrons_per_atom": 9.0, "centre_eV": -1.91, "lower_mark_eV": -3.7, "upper_mark_eV": -0.9}, "As 4s": {"electrons_per_atom": 1.6, "centre_eV": -11.82, "lower_mark_eV": -12.4, "upper_mark_eV": -9.1}, "As 4p": {"electrons_per_atom": 4.2, "centre_eV": -3.91, "lower_mark_eV": -5.7, "upper_mark_eV": -1.1}}, "states_at_the_fermi_level_per_eV_per_atom": 0.39, "mean_states_per_eV_per_atom_in_ranges_from_the_fermi_level": {"−1.5 to 0 eV": 0.78, "−0.3 to 0 eV": 0.44, "0 to 0.3 eV": 0.33, "0 to 1.5 eV": 0.38}, "shares_at_the_fermi_level_percent": {"Ni 3d": 51, "As 4p": 27, "Sc 3d": 10, "Ca 3d": 7, "As 4s": 1, "the rest": 4}, "states_at_the_fermi_level_per_eV_per_atom_of_its_element": {"Ca 3d": 0.17, "Sc 3d": 0.22, "Ni 3d": 0.59, "As 4s": 0.01, "As 4p": 0.31}}, "ground_state": {"method": "r²SCAN", "program": "our DFT code", "energy_above_hull_meV_per_atom": 22, "magnetic_order": "none"}, "notes_on_the_results": {"notes": ["Part of Sc 3d lies far down, among the s bands, which pull its lower mark down to −7.7 eV, so that isn't given as a value.", "Within 1.5 eV of the Fermi level the density of states, per eV and atom and averaged over about 0.1 eV, is highest (1.97) at the lower end of that range. Within 1.5 eV of the Fermi level it is lowest (0.25) at +0.40 eV."]}, "run_times": {"this_property": ["Our DFT code, r²SCAN single point with density of states, 2 runs (12 atoms, 300 k-points, 1,805-point k-mesh for the density of states): 16 to 21 s each on 16 vCPUs (AMD EPYC).", "Of these, the runs added for the analysis of the shells (methods run: r²SCAN) used 5.6 vCPU-minutes.", "Of these, the runs added for the analysis of the Fermi level (methods run: r²SCAN) used 4.3 vCPU-minutes.", "A calculation may also rest on runs that weren't added for it."]}}